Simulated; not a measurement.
{"subject": "A step of wet etching: the Si–Si bond of SiH(OH)–SiH₂ in the ring SiH(OH)(SiH₂)₄, attacked in water by HF₂⁻, with 3 further water molecules", "context": "The cluster is a free molecule that stands for one site of amorphous silicon, with no lattice to hold it. The etchant is met in buffered and dilute HF. Clusters and etchants are crossed systematically, so this needn't be a workable etch, and one step's rate isn't a film's etch rate.", "cluster_smiles": "O[SiH:1]1[SiH2][SiH2][SiH2][SiH2:2]1", "etchant_smiles": "[F-:3].F", "numbered_atoms": "1 is the centre, 2 leaves it, and 3 or an atom like it attacks. Protons on N, O, S and halogens are free to move, so the names are of the starting forms.", "total_charge": -1, "method": {"search": "A learned potential (OrbMol-v2), with a correction for the solvent that we fitted to DFT, searched at random for the complexes, intermediates and saddles, with protons passing directly or by way of the other molecules. It kept only paths on which the named etchant breaks the named bond, though a water may bind the centre too, and which leave the cluster's other bonds whole. So an attack by another of the molecules, on another bond or on a capping group may be faster. Most of that search ran on a quicker network that we taught to copy the potential, which then refined the lowest. All structures are closed shells, so no path by way of radicals, or of the solid's own electrons and holes, was searched.", "structures_and_vibrations": "B3LYP-D4 in PySCF, in a C-PCM continuum of water with SMD's radii (but at least 2 Å for metals), then converged the lowest candidates, followed each saddle downhill to both its ends by relaxations in short steps, and gave the vibrations, by differences of its forces. Its basis is def2-SVP on H to F, and def2-TZVP on heavier atoms without the main groups' f functions, with diffuse functions on N, chalcogens and halogens. Every structure, vibration and energy here is from DFT or beyond. ", "energies": "Final energies are single points by PySCF, in the def2-TZVPD basis with density fitting, in SMD's continuum of water at 25 °C, with SMD18's radii for Br and I and at least 2 Å for each metal. Elements past Kr have def2's scalar-relativistic core potentials, and there is no other relativity, no spin–orbit coupling and no counterpoise correction. The second continuum is C-PCM, with 1.2 times the van der Waals radii (1.32 Å for H, and at least 2.4 Å for metals) and no surface tensions. The values in a vacuum are on the same structures. There most ions with two or more negative charges don't bind their last electrons, which only the basis holds in. CCSD(T) is a composite estimate of its basis limit in a vacuum, with ωB97M-V's solvation energy added: Hartree–Fock in quadruple zeta, MP2's correlation extrapolated from triple and quadruple zeta (both by PySCF), and Psi4's DLPNO-CCSD(T) less its local MP2 in triple zeta, with its normal cut-offs, but for a tight one on pairs and looser ones on triples. The bases are jun-cc-pV(n+d)Z for H, B to F and Al to Cl, cc-pwCVnZ for the d block, and aug-cc-pwCVnZ less its highest diffuse shell for the heavier p block, with core potentials from Cu on. The d block's outer cores and the heavier p block's d shells are correlated, and other cores are frozen. On 14 small reactions of ours, the local approximation was 0.014 eV (0.6% of their mean size) from canonical CCSD(T) on average, and at most 0.04 eV (3%), and bound every complex a little too weakly.", "charges_and_bond_orders": "Charges, Wiberg's bond orders (both in intrinsic atomic orbitals) and frontier levels are ωB97M-V's in SMD. Atoms are numbered by their lines in that point's own structure, and angles are in degrees.", "free_energies": "A free energy adds to each method's energy the zero-point and thermal terms of a rigid rotor and harmonic oscillator, with Grimme's free-rotor entropy for soft modes, at 1 mol/L. Each state is the lowest arrangement that was found for it, with no symmetry number or entropy of conformers, so values are for one bond. Changes of conformer and of hydrogen bonds, the moves of protons away from an intermediate's centre or within the reactants' and products' complexes, and a metal's uptake of water are all taken to be fast.", "barriers_and_rates": "The barrier is the largest rise in free energy along the path, from the separate reactants, their complex, or any intermediate that is reached before that rise's top. B3LYP-D4, with estimated thermal terms, judges which minima off the path are so reached. But where such a minimum seemed deep enough to raise the barrier, and its way in lay within about 30 kJ/mol of that top, ωB97M-V at 25 °C settles it for all methods. Every method's barrier is along the path that is lowest by ωB97M-V, which needn't be its own lowest. Rates are Eyring's, with no tunnelling or recrossing. The continuum is that of pure water at 25 °C at every temperature, which is a rough stand-in for a hot or concentrated bath, and its own entropy is counted in the energy. Bringing molecules together costs a gas's entropy here, so a barrier from the separate reactants probably grows too fast with temperature, by roughly 15 kJ/mol in 100 K, and these rates give no reliable activation energy."}, "known_errors": "These calculations missed their check against measurements, in every method. On 31 measured rates of molecules in water, ωB97M-V's barriers are 13 kJ/mol (17%) off on average, which is over a hundredfold in rate. It orders 49 of 53 clearly different pairs of molecules' rates rightly, but its differences are about as far off as the measured ones are large. Against 19 etch rates of Si, Ge and their compounds, each taken as one site's barrier, it's 27 kJ/mol (30%) off, and orders only 16 of 21 clear pairs rightly, so it doesn't predict selectivities. Its 22 activation energies are 30 kJ/mol (51%) too low on average. No molecule tested an oxidation, fluoride's attack on Si, or any bond of Si or Ge but Si–O, and nothing tested HfO₂, ZrO₂, a low-k film or any III–V compound but AlN. For Si–Si and Si–H bonds, ωB97M-V's barriers are 4 kJ/mol (5%) off on average against five etch rates of silicon, in baths with no oxidant. In our own tests, three new searches in place of the one, with an earlier and less thorough way of following them up, moved 102 barriers by 4 kJ/mol (6%) on average, 13 of them by over 10, and by at most 26. Converging and vibrating the structures again in a triple-zeta basis on every atom moved 21 smaller cases' barriers by 1.2 kJ/mol (1.4%) on average, and by at most 4. The forces leave out the grid's response. Adding it, on a finer grid, moved 34 structures' free energies by 0.3 kJ/mol on average (0.4% of a typical barrier), and by at most 3.", "separate_reactants": {"about": "The zero of every level is the cluster alone at 1 mol/L, and the etchant together with its waters at 1 mol/L, each in the continuum. The etchant's waters are arranged as in a further search, for forms with fewer hydrogen bonds, whose softer vibrations lower the free energy. ", "cluster": {"centre": "Si2", "centre's_charge": 0.72, "centre's_neighbours": [{"atoms": "Si2–Si6", "group": "SiH₂(Si), which leaves", "length_ang": 2.358, "bond_order": 0.95, "charge": 0.17}, {"atoms": "Si2–O1", "group": "OH", "length_ang": 1.673, "bond_order": 0.75, "charge": -0.9, "hydrogen_bonds_accepted": 0, "angle_from_the_leaving_atom": 116}, {"atoms": "Si2–Si3", "group": "SiH₂(Si)", "length_ang": 2.361, "bond_order": 0.95, "charge": 0.16, "angle_from_the_leaving_atom": 103}, {"atoms": "Si2–H8", "group": "H", "length_ang": 1.486, "bond_order": 0.93, "charge": -0.14, "angle_from_the_leaving_atom": 109}], "highest_filled_eV": -8.908, "lowest_empty_eV": 0.419}, "etchant_with_its_waters": {"molecules": "HF₂⁻ + 3 H₂O", "highest_filled_eV": -11.33, "imaginary_modes_counted_as_real_per_cm": ["52i"]}}, "mechanism": "associative: the centre takes a new group, and the bond breaks afterwards", "lowest_path_found": [{"point": "the reactants' complex", "molecules": "Si₅H₁₀O + HF₂⁻ + 3 H₂O", "free_energy_at_25_C_kJ_per_mol": {"ωB97M-V": 30.7, "PBE0-D3(BJ)": 26.4, "r²SCAN-D4": 21.3, "LC-ωPBE-D3(BJ)": 34.1, "ωB97M-V in C-PCM": 29.4}, "energy_without_thermal_terms_by_ωB97M-V_kJ_per_mol": -45.6, "centre": "Si2", "centre's_charge": 0.71, "centre's_neighbours": [{"atoms": "Si2–Si6", "group": "SiH₂(Si), which leaves", "length_ang": 2.361, "bond_order": 0.95, "charge": 0.15}, {"atoms": "Si2–O1", "group": "OH", "length_ang": 1.666, "bond_order": 0.75, "charge": -0.9, "hydrogen_bonds_accepted": 1, "angle_from_the_leaving_atom": 112}, {"atoms": "Si2–Si3", "group": "SiH₂(Si)", "length_ang": 2.359, "bond_order": 0.95, "charge": 0.17, "angle_from_the_leaving_atom": 101}, {"atoms": "Si2–H13", "group": "H", "length_ang": 1.486, "bond_order": 0.93, "charge": -0.13, "angle_from_the_leaving_atom": 113}]}, {"point": "saddle 1", "what": "Between the two ends of its descents, Si2–F7 forms.", "unstable_mode_per_cm": "114i", "that_mode_mostly_changes": ["Si2–F7"], "free_energy_at_25_C_kJ_per_mol": {"ωB97M-V": 54.5, "PBE0-D3(BJ)": 57.7, "r²SCAN-D4": 50.1, "LC-ωPBE-D3(BJ)": 63.1, "ωB97M-V in C-PCM": 48.9}, "energy_without_thermal_terms_by_ωB97M-V_kJ_per_mol": -19.9, "centre": "Si2", "centre's_charge": 0.83, "centre's_neighbours": [{"atoms": "Si2–Si6", "group": "SiH₂(Si), which leaves", "length_ang": 2.355, "bond_order": 0.93, "charge": 0.14}, {"atoms": "Si2–O1", "group": "OH", "length_ang": 1.684, "bond_order": 0.73, "charge": -0.91, "hydrogen_bonds_accepted": 0, "angle_from_the_leaving_atom": 123}, {"atoms": "Si2–Si3", "group": "SiH₂(Si)", "length_ang": 2.407, "bond_order": 0.87, "charge": 0.1, "angle_from_the_leaving_atom": 94}, {"atoms": "Si2–F7", "group": "F", "length_ang": 2.133, "bond_order": 0.2, "charge": -0.65, "hydrogen_bonds_accepted": 2, "angle_from_the_leaving_atom": 88}, {"atoms": "Si2–H13", "group": "H", "length_ang": 1.49, "bond_order": 0.87, "charge": -0.19, "angle_from_the_leaving_atom": 114}]}, {"point": "intermediate 1", "what": "an adduct", "molecules": "Si₅H₁₀OF⁻ + HF + 3 H₂O", "free_energy_at_25_C_kJ_per_mol": {"ωB97M-V": 36.7, "PBE0-D3(BJ)": 44.5, "r²SCAN-D4": 36.9, "LC-ωPBE-D3(BJ)": 43.2, "ωB97M-V in C-PCM": 28.7}, "energy_without_thermal_terms_by_ωB97M-V_kJ_per_mol": -38.7, "centre": "Si2", "centre's_charge": 0.75, "centre's_neighbours": [{"atoms": "Si2–Si6", "group": "SiH₂(Si), which leaves", "length_ang": 2.351, "bond_order": 0.95, "charge": 0.19}, {"atoms": "Si2–O1", "group": "OH", "length_ang": 1.83, "bond_order": 0.49, "charge": -0.85, "hydrogen_bonds_accepted": 1, "angle_from_the_leaving_atom": 96}, {"atoms": "Si2–Si3", "group": "SiH₂(Si)", "length_ang": 2.36, "bond_order": 0.94, "charge": 0.16, "angle_from_the_leaving_atom": 110}, {"atoms": "Si2–F7", "group": "F", "length_ang": 1.896, "bond_order": 0.33, "charge": -0.66, "hydrogen_bonds_accepted": 1, "angle_from_the_leaving_atom": 85}, {"atoms": "Si2–H13", "group": "H", "length_ang": 1.485, "bond_order": 0.9, "charge": -0.16, "angle_from_the_leaving_atom": 124}]}, {"point": "saddle 2", "what": "Between the two ends of its descents, Si2–Si6 breaks.", "unstable_mode_per_cm": "86i", "that_mode_mostly_changes": ["Si2–Si6"], "free_energy_at_25_C_kJ_per_mol": {"ωB97M-V": 57.5, "PBE0-D3(BJ)": 60.9, "r²SCAN-D4": 55.4, "LC-ωPBE-D3(BJ)": 81.0, "ωB97M-V in C-PCM": 51.6}, "energy_without_thermal_terms_by_ωB97M-V_kJ_per_mol": -17.2, "centre": "Si2", "centre's_charge": 1.19, "centre's_neighbours": [{"atoms": "Si2–Si6", "group": "SiH₂(Si), which leaves", "length_ang": 3.17, "bond_order": 0.26, "charge": -0.3}, {"atoms": "Si2–O1", "group": "OH", "length_ang": 1.662, "bond_order": 0.73, "charge": -0.88, "hydrogen_bonds_accepted": 1, "angle_from_the_leaving_atom": 92}, {"atoms": "Si2–Si3", "group": "SiH₂(Si)", "length_ang": 2.342, "bond_order": 0.94, "charge": 0.12, "angle_from_the_leaving_atom": 78}, {"atoms": "Si2–F8", "group": "F", "length_ang": 1.673, "bond_order": 0.53, "charge": -0.63, "hydrogen_bonds_accepted": 0, "angle_from_the_leaving_atom": 169}, {"atoms": "Si2–H13", "group": "H", "length_ang": 1.479, "bond_order": 0.86, "charge": -0.19, "angle_from_the_leaving_atom": 71}]}, {"point": "intermediate 2", "what": "an intermediate with the bond broken and a new group on the centre", "molecules": "Si₅H₁₀OF⁻ + HF + 3 H₂O", "free_energy_at_25_C_kJ_per_mol": {"ωB97M-V": 39.6, "PBE0-D3(BJ)": 44.4, "r²SCAN-D4": 35.5, "LC-ωPBE-D3(BJ)": 65.0, "ωB97M-V in C-PCM": 31.6}, "energy_without_thermal_terms_by_ωB97M-V_kJ_per_mol": -29.5, "centre": "Si2", "centre's_charge": 1.28, "centre's_neighbours": [{"atoms": "Si2–Si6", "group": "SiH₂(Si), which leaves", "length_ang": 4.156, "bond_order": 0, "charge": -0.34}, {"atoms": "Si2–O1", "group": "OH", "length_ang": 1.641, "bond_order": 0.79, "charge": -0.9, "hydrogen_bonds_accepted": 1, "angle_from_the_leaving_atom": 87}, {"atoms": "Si2–Si3", "group": "SiH₂(Si)", "length_ang": 2.352, "bond_order": 0.94, "charge": 0.12, "angle_from_the_leaving_atom": 80}, {"atoms": "Si2–F7", "group": "F", "length_ang": 1.64, "bond_order": 0.6, "charge": -0.6, "hydrogen_bonds_accepted": 0, "angle_from_the_leaving_atom": 159}, {"atoms": "Si2–H13", "group": "H", "length_ang": 1.477, "bond_order": 0.89, "charge": -0.18, "angle_from_the_leaving_atom": 55}]}, {"point": "saddle 3", "what": "Between the two ends of its descents, H25 moves from O10 to Si6 and H26 moves from F8 to O10.", "unstable_mode_per_cm": "890i", "that_mode_mostly_changes": ["O10–H25", "Si6–H25"], "free_energy_at_25_C_kJ_per_mol": {"ωB97M-V": 52.5, "PBE0-D3(BJ)": 50.3, "r²SCAN-D4": 36.7, "LC-ωPBE-D3(BJ)": 68.9, "ωB97M-V in C-PCM": 45.7}, "energy_without_thermal_terms_by_ωB97M-V_kJ_per_mol": -12.0, "centre": "Si2", "centre's_charge": 1.28, "centre's_neighbours": [{"atoms": "Si2–Si6", "group": "SiH₂(Si), which leaves", "length_ang": 4.132, "bond_order": 0, "charge": -0.17}, {"atoms": "Si2–O1", "group": "OH", "length_ang": 1.64, "bond_order": 0.79, "charge": -0.9, "hydrogen_bonds_accepted": 1, "angle_from_the_leaving_atom": 83}, {"atoms": "Si2–Si3", "group": "SiH₂(Si)", "length_ang": 2.353, "bond_order": 0.93, "charge": 0.12, "angle_from_the_leaving_atom": 82}, {"atoms": "Si2–F7", "group": "F", "length_ang": 1.639, "bond_order": 0.6, "charge": -0.6, "hydrogen_bonds_accepted": 0, "angle_from_the_leaving_atom": 160}, {"atoms": "Si2–H13", "group": "H", "length_ang": 1.477, "bond_order": 0.89, "charge": -0.18, "angle_from_the_leaving_atom": 56}], "other_changing_bonds": [{"atoms": "Si6–H25", "length_ang": 1.928, "bond_order": 0.45}, {"atoms": "F8–H26", "length_ang": 1.316, "bond_order": 0.27}, {"atoms": "O10–H25", "length_ang": 1.168, "bond_order": 0.47}, {"atoms": "O10–H26", "length_ang": 1.081, "bond_order": 0.57}]}, {"point": "the products' complex", "molecules": "Si₅H₁₁OF₂⁻ + 3 H₂O", "free_energy_at_25_C_kJ_per_mol": {"ωB97M-V": -105.4, "PBE0-D3(BJ)": -73.8, "r²SCAN-D4": -95.0, "LC-ωPBE-D3(BJ)": -84.7, "ωB97M-V in C-PCM": -105.9}, "energy_without_thermal_terms_by_ωB97M-V_kJ_per_mol": -180.6, "centre": "Si2", "centre's_charge": 1.34, "centre's_neighbours": [{"atoms": "Si2–Si6", "group": "SiH₃(Si), which leaves", "length_ang": 5.252, "bond_order": 0, "charge": 0.4}, {"atoms": "Si2–O1", "group": "OH", "length_ang": 1.699, "bond_order": 0.67, "charge": -0.88, "hydrogen_bonds_accepted": 1}, {"atoms": "Si2–Si3", "group": "SiH₂(Si)", "length_ang": 2.357, "bond_order": 0.89, "charge": 0.11}, {"atoms": "Si2–F7", "group": "F", "length_ang": 1.776, "bond_order": 0.42, "charge": -0.64, "hydrogen_bonds_accepted": 1}, {"atoms": "Si2–F8", "group": "F", "length_ang": 1.753, "bond_order": 0.45, "charge": -0.67, "hydrogen_bonds_accepted": 0}, {"atoms": "Si2–H13", "group": "H", "length_ang": 1.486, "bond_order": 0.85, "charge": -0.23}]}], "barrier": {"at_25_C_kJ_per_mol": {"ωB97M-V": 57.5, "PBE0-D3(BJ)": 60.9, "r²SCAN-D4": 55.4, "LC-ωPBE-D3(BJ)": 81.0, "ωB97M-V in C-PCM": 51.6}, "range_over_the_methods_kJ_per_mol": 29.4, "that_range_as_percent_of_ωB97M-V's_barrier": 51, "by_ωB97M-V_it_runs": "from the separate reactants to saddle 2", "its_parts_by_ωB97M-V_kJ_per_mol": {"energy_in_a_vacuum": -104.3, "the_continuum": 87.1, "zero_point_energy": 10.6, "thermal_enthalpy": -5.9, "minus_T_times_entropy": 70.0}, "the_same_rise_by_the_structures'_B3LYP-D4_kJ_per_mol": 79.8}, "rates": [{"celsius": 25, "barrier_by_ωB97M-V_kJ_per_mol": 57.5, "log10_of_the_rate_per_second_with_1_mol_per_L_of_etchant": {"ωB97M-V": 2.7, "PBE0-D3(BJ)": 2.1, "r²SCAN-D4": 3.1, "LC-ωPBE-D3(BJ)": -1.4, "ωB97M-V in C-PCM": 3.7}, "log10_of_the_dilute_rate_constant_from_the_separate_reactants_by_ωB97M-V_L_per_mol_s": 2.7}, {"celsius": 80, "barrier_by_ωB97M-V_kJ_per_mol": 70.0, "log10_of_the_rate_per_second_with_1_mol_per_L_of_etchant": {"ωB97M-V": 2.5, "PBE0-D3(BJ)": 2.0, "r²SCAN-D4": 2.8, "LC-ωPBE-D3(BJ)": -1.0, "ωB97M-V in C-PCM": 3.4}}], "net_reaction": {"about": "That bond's reaction with the neutral reagent, between separate molecules in the continuum with no explicit water, each at 1 mol/L but for water, which is pure. Against eight measured equilibria, ωB97M-V's net reactions are 28 kJ/mol (109%) too favourable for the four in which HF replaces a borate's OH, and 6 (47%) off on average for the rest. Against the NBS tables (Wagman et al., J. Phys. Chem. Ref. Data 11, Suppl. 2, 1982), ωB97M-V in SMD hydrates a lone HF 14 kJ/mol (43%) too weakly, and a water 4 kJ/mol (16%) too strongly, which by itself makes the side with HF too high.", "smiles": "F + O[SiH]1[SiH2][SiH2][SiH2][SiH2]1 >> O[SiH](F)[SiH2][SiH2][SiH2][SiH3]", "free_energy_at_25_C_kJ_per_mol": {"ωB97M-V": -123.9, "PBE0-D3(BJ)": -101.9, "r²SCAN-D4": -118.2, "LC-ωPBE-D3(BJ)": -111.5, "CCSD(T)": -115.8, "ωB97M-V in C-PCM": -122.7}, "energy_without_thermal_terms_by_ωB97M-V_kJ_per_mol": -157.0}, "starts_in_the_search": 9094, "series": ["SiH(OH) in a ring of SiH₂, in which what changes is the ring's size", "SiH(OH)–SiH₂ in the ring SiH(OH)(SiH₂)₄ with each etchant"], "structures_ang": {"the separate cluster": ["O -2.512 -1.367 1.590", "Si -0.971 -0.918 1.117", "Si -0.404 -1.498 -1.100", "Si 1.392 -0.067 -1.670", "Si 1.587 1.478 0.109", "Si -0.496 1.389 1.199", "H -3.261 -1.011 1.086", "H -0.074 -1.629 2.065", "H -0.056 -2.937 -1.262", "H -1.563 -1.199 -1.987", "H 1.082 0.646 -2.940", "H 2.658 -0.825 -1.863", "H 1.958 2.842 -0.355", "H 2.640 1.004 1.049", "H -0.473 1.961 2.572", "H -1.506 2.131 0.392"], "the reactants' complex": ["O 0.527 -0.789 1.513", "Si 1.883 0.044 1.019", "Si 1.843 2.283 1.762", "Si 0.296 3.320 0.318", "Si 0.485 2.160 -1.737", "Si 1.919 0.329 -1.325", "F -3.414 -2.083 1.250", "F -2.342 -3.408 -0.299", "O -1.765 -0.006 0.451", "O 0.194 -3.495 0.723", "O -1.592 -1.425 -1.933", "H -0.355 -0.469 1.153", "H 3.045 -0.726 1.533", "H 1.501 2.444 3.202", "H 3.185 2.885 1.523", "H -1.083 3.174 0.856", "H 0.572 4.773 0.152", "H 1.052 3.047 -2.790", "H -0.852 1.700 -2.199", "H 3.299 0.711 -1.741", "H 1.523 -0.890 -2.083", "H -2.934 -2.720 0.538", "H -2.424 -0.609 0.854", "H -1.661 -0.370 -0.461", "H -0.716 -3.493 0.353", "H 0.339 -2.570 1.015", "H -0.683 -1.585 -2.227", "H -1.841 -2.231 -1.419"], "saddle 1": ["O 2.669 0.687 -0.882", "Si 1.506 0.475 0.318", "Si 1.836 2.560 1.474", "Si 0.112 2.613 3.083", "Si -1.621 1.340 2.092", "Si -0.792 0.838 -0.051", "F 1.276 -1.408 -0.658", "F -0.353 0.501 -3.973", "O -1.956 -3.079 -1.984", "O -0.579 -2.953 0.386", "O 0.158 -1.649 -2.994", "H 2.718 -0.079 -1.475", "H 1.807 -0.424 1.466", "H 3.162 2.737 2.145", "H 1.650 3.772 0.617", "H -0.359 3.987 3.421", "H 0.529 1.968 4.361", "H -1.842 0.084 2.864", "H -2.920 2.071 2.056", "H -0.943 2.081 -0.866", "H -1.569 -0.234 -0.727", "H -0.149 -0.402 -3.547", "H -2.757 -2.543 -1.888", "H -1.544 -3.087 -1.083", "H -0.178 -3.790 0.666", "H 0.174 -2.401 0.049", "H 0.631 -1.525 -2.125", "H -0.665 -2.141 -2.745"], "intermediate 1": ["O 0.595 -1.899 -0.776", "Si 0.856 -0.381 0.212", "Si -1.279 0.536 -0.201", "Si -2.535 -0.129 1.686", "Si -0.966 -0.516 3.398", "Si 0.896 -1.457 2.302", "F 1.189 1.191 1.218", "F -1.207 -3.382 -0.334", "O 1.709 3.030 -0.643", "O 1.008 1.824 -3.036", "O 0.642 -0.892 -3.356", "H 0.594 -1.667 -1.736", "H 2.072 -0.031 -0.564", "H -1.951 0.028 -1.433", "H -1.293 2.025 -0.276", "H -3.227 -1.417 1.392", "H -3.587 0.848 2.088", "H -1.521 -1.365 4.491", "H -0.576 0.787 4.008", "H 2.141 -1.169 3.071", "H 0.745 -2.940 2.249", "H -0.408 -2.716 -0.535", "H 1.518 2.409 0.101", "H 1.119 3.784 -0.497", "H 1.264 2.237 -2.173", "H 1.663 2.150 -3.672", "H -0.236 -0.967 -3.759", "H 0.775 0.080 -3.223"], "saddle 2": ["O -0.998 0.642 1.561", "Si -1.064 -0.800 0.738", "Si 0.790 -1.424 -0.550", "Si 0.086 -2.487 -2.531", "Si -1.936 -1.416 -3.075", "Si -1.659 0.667 -2.008", "F 2.553 1.067 3.358", "F -0.940 -1.804 2.071", "O 0.229 0.796 3.921", "O 0.081 2.732 0.304", "O 2.700 2.078 0.804", "H -0.652 1.450 1.086", "H -2.421 -1.180 0.287", "H 1.697 -2.314 0.242", "H 1.588 -0.212 -0.885", "H -0.008 -3.960 -2.304", "H 1.136 -2.284 -3.573", "H -3.002 -2.229 -2.407", "H -2.212 -1.550 -4.541", "H -2.998 1.334 -2.274", "H -0.833 1.355 -3.087", "H 0.077 -0.025 4.417", "H -0.278 0.697 3.065", "H -0.132 2.390 -0.584", "H 2.686 1.686 1.704", "H 1.041 2.525 0.435", "H 1.564 0.930 3.610", "H 2.905 1.334 0.216"], "intermediate 2": ["O 0.549 1.118 -1.825", "Si 0.437 2.400 -0.807", "Si 1.212 1.911 1.359", "Si 0.576 -0.236 2.074", "Si -1.715 -0.333 2.585", "Si -2.944 0.578 0.783", "F 1.391 3.597 -1.398", "F -0.973 -2.793 -1.862", "O 1.632 -2.989 -1.154", "O -1.648 -0.523 -2.046", "O 2.596 -0.479 -1.556", "H -0.844 0.054 -2.049", "H -0.939 2.920 -0.930", "H 2.697 2.048 1.313", "H 0.698 2.959 2.285", "H 0.914 -1.173 0.966", "H 1.464 -0.598 3.220", "H -1.827 0.274 3.954", "H -2.001 -1.788 2.805", "H -4.327 0.533 1.419", "H -2.617 2.031 1.103", "H 1.343 0.497 -1.747", "H 0.676 -2.949 -1.385", "H 1.647 -3.132 -0.195", "H -2.147 -0.236 -1.210", "H -1.275 -1.774 -1.932", "H 3.155 -0.510 -2.347", "H 2.271 -1.408 -1.423"], "saddle 3": ["O 0.628 1.124 -1.804", "Si 0.605 2.393 -0.766", "Si 1.392 1.839 1.381", "Si 0.671 -0.283 2.088", "Si -1.646 -0.376 2.469", "Si -2.815 0.551 0.643", "F 1.603 3.549 -1.362", "F -1.148 -2.645 -2.013", "O 1.286 -3.019 -1.260", "O -1.688 -0.312 -2.107", "O 2.528 -0.659 -1.673", "H -0.832 0.187 -2.106", "H -0.747 2.983 -0.843", "H 2.881 1.896 1.320", "H 0.940 2.898 2.327", "H 1.058 -1.248 1.022", "H 1.465 -0.639 3.301", "H -1.866 0.250 3.812", "H -1.957 -1.828 2.658", "H -4.250 0.336 1.072", "H -2.643 2.019 0.967", "H 1.374 0.442 -1.745", "H 0.330 -2.891 -1.535", "H 1.253 -3.155 -0.301", "H -2.166 -0.016 -1.082", "H -1.442 -1.363 -2.062", "H 3.095 -0.497 -0.904", "H 2.092 -1.538 -1.495"], "the products' complex": ["O 0.856 -0.390 -2.115", "Si 1.559 -1.577 -1.125", "Si 1.204 -1.455 1.203", "Si -0.350 0.253 1.636", "Si -2.296 -0.086 0.369", "Si -3.239 -2.160 0.930", "F 2.987 -0.532 -0.976", "F 0.138 -2.591 -1.284", "O 1.039 2.324 -1.700", "O 3.162 1.940 0.108", "O -1.268 3.471 -0.780", "H -0.046 -0.619 -2.385", "H 2.401 -2.607 -1.789", "H 0.615 -2.708 1.760", "H 2.435 -1.168 1.996", "H -0.751 0.275 3.073", "H 0.237 1.585 1.326", "H -3.302 0.980 0.640", "H -1.989 -0.061 -1.087", "H -2.287 -3.266 0.648", "H -3.567 -2.192 2.381", "H 3.146 1.009 -0.211", "H 1.762 2.359 -1.036", "H 0.940 1.357 -1.872", "H 2.819 1.897 1.013", "H -1.284 3.347 0.180", "H -4.491 -2.419 0.168", "H -0.430 3.033 -1.074"]}, "run_times": ["search by a learned potential (OrbMol-v2) plus a model of solvation (28 atoms): 989 s on 32 vCPUs (AMD EPYC).", "convergence of saddles, with the descents to their ends, by B3LYP-D4 in C-PCM water, in PySCF, 3 runs (28 atoms): 738 to 1,063 s each on 16 vCPUs (AMD EPYC).", "relaxation of the lowest candidates by B3LYP-D4 in C-PCM water, in PySCF, 4 runs (28 atoms): 433 to 628 s each on 16 vCPUs (AMD EPYC, Intel Xeon).", "vibrations by B3LYP-D4 in C-PCM water, in PySCF, 7 runs (28 atoms): 571 to 851 s each on 32 vCPUs (AMD EPYC, Intel Xeon).", "search by a learned potential (OrbMol-v2) plus a model of solvation, 3 runs (12 to 18 atoms): 167 to 333 s each on 16 vCPUs (AMD EPYC, Intel Xeon).", "relaxation of the lowest candidates by B3LYP-D4 in C-PCM water, in PySCF, 2 runs (16 to 18 atoms): 203 to 241 s each on 8 vCPUs (AMD EPYC).", "vibrations by B3LYP-D4 in C-PCM water, in PySCF, 2 runs (16 to 18 atoms): 179 to 338 s each on 16 vCPUs (AMD EPYC, Intel Xeon).", "relaxation of the lowest candidates by B3LYP-D4 in C-PCM water, in PySCF, 2 runs (2 to 12 atoms): 12 to 105 s each on 4 vCPUs (AMD EPYC).", "vibrations by B3LYP-D4 in C-PCM water, in PySCF, 2 runs (2 to 12 atoms): 7 to 189 s each on 4 vCPUs (AMD EPYC).", "search by a learned potential (OrbMol-v2) plus a model of solvation (2 atoms): 11 s on 4 vCPUs (AMD EPYC).", "def2-TZVPD single points in PySCF, in four functionals in SMD water, and in ωB97M-V also in C-PCM and a vacuum, 11 runs (2 to 28 atoms): 11 to 1,774 s each on 4 vCPUs (AMD EPYC, Intel Xeon)."]}